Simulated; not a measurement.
{"formula": "NiPtSi", "space_group": "Pnma", "property": "relaxed structure and formation energy", "method": {"name": "r²SCAN", "program": "our DFT code", "known_error": "On alloys and other crystals with few anions or none in our tests, it missed measured formation enthalpies by 0.05 eV per atom and volumes by 1.5% on average. Its competing phases and elements may have used any of our builds. Put on one zero, their energies agreed within 0.13 meV per atom in nine of ten, but about one magnetic run in fifty ended in another state."}, "notes": ["A learned potential took the relaxation's first steps, and DFT finished it. No distortion of lower symmetry was looked for, except any that an order of spins or orbitals brings, so the crystal may be unstable against one.", "The values with spin–orbit coupling rest on a further run, with no atom moved. All the others leave it out. In our tests on six compounds, our DFT code and VASP differed by 0.01 eV per atom on average in the coupling's effect on the formation energy.", "The hull is built from a list of measured and predicted phases of these elements, in the same method. Most of those were relaxed by a learned potential and then loosely by DFT, which in a few left the potential's cell as it was.", "In our tests the cohesive energies of 22 transition metals missed by 0.4 eV per atom on average, and a compound carries its elements' errors in proportion.", "The states at the Fermi level are averaged over about 0.1 eV.", "The formation energy is relative to ferromagnetic fcc Ni, fcc Pt and diamond Si."], "structure": {"cell": {"a": 7.881, "b": 3.907, "c": 5.402}, "sites": [["Ni", "4c", 0.1261, 0.25, 0.0078], ["Pt", "4c", 0.1298, 0.25, 0.5081], ["Si", "4c", 0.3803, 0.25, 0.2672]], "relaxed_in": "r²SCAN", "before_relaxation": {"source": "a calculated one from the Alexandria database", "space_group": "Pnma", "cell": {"a": 7.8, "b": 3.861, "c": 5.683}, "sites": [["Ni", "4c", 0.1224, 0.25, 0.0064], ["Pt", "4c", 0.1312, 0.25, 0.5069], ["Si", "4c", 0.3796, 0.25, 0.2632]]}}, "values": {"formation_energy_eV_per_atom": -0.593, "energy_above_hull_meV_per_atom": 63, "cohesive_energy_eV_per_atom": 5.59, "band_gap_eV": 0.0, "states_at_fermi_level_per_eV_per_atom": 0.54, "unenhanced_sommerfeld_coefficient_mJ_per_K2_per_mol_of_atoms": 1.26, "density_g_per_cm3": 11.25, "volume_Å3_per_atom": 13.86, "magnetic_order": "none", "formation_energy_with_spin_orbit_eV_per_atom": -0.577, "band_gap_with_spin_orbit_eV": 0.0, "states_at_fermi_level_with_spin_orbit_per_eV_per_atom": 0.53, "dimensions_of_bonding": 3, "is_polar": false, "nearest_neighbours_Å": {"Ni–Si": 2.29, "Pt–Si": 2.36}, "neighbours": {"Ni": "4 Si (1 at 2.29, 2 at 2.35 and 1 at 2.44 Å), 4 Pt (2 at 2.70 and 2 at 2.74 Å) and 2 Ni at 2.79 Å", "Pt": "4 Si (1 at 2.36, 2 at 2.40 and 1 at 2.47 Å), 4 Ni (2 at 2.70 and 2 at 2.74 Å) and 2 Pt at 2.83 Å", "Si": "4 Ni (1 at 2.29, 2 at 2.35 and 1 at 2.44 Å) and 4 Pt (1 at 2.36, 2 at 2.40 and 1 at 2.47 Å)"}, "shortest_distances_of_other_pairs_Å": {"Si–Si": 3.7}, "lowest_mixture_of_other_formulas": [{"formula": "Ni2Si", "space_group": "Pnma", "share_of_atoms": 0.5, "formation_energy_eV_per_atom": -0.529, "structure_is_from": "the Materials Project"}, {"formula": "Pt2Si", "space_group": "I4/mmm", "share_of_atoms": 0.5, "formation_energy_eV_per_atom": -0.769, "structure_is_from": "the Materials Project"}], "energy_above_that_mixture_meV_per_atom": 56}, "measured": ["Measured on NiPtSi (P-62m): band gap 0 eV (metallic, no gap)."], "notes_on_the_results": {"notes": ["The crystal lies 63 meV per atom above another structure of this formula, one from OQMD in space group P4/nmm. That structure has a formation energy of −0.656 eV per atom and 12.6 Å³ per atom, and is listed with 6 atoms in its primitive cell. On its own mesh of k-points, that structure's gap is zero in r²SCAN.", "No lower state came from starting with parallel or opposed spins. The first, coarse run had moments, which died in the relaxation."]}, "run_times": {"relaxation_and_ground_state": ["The learned potential PET-OMat, first guess at the structure, which DFT may not use (12 atoms): 8 s on 4 vCPUs (Intel Xeon).", "Our DFT code, r²SCAN single point, 9 runs (12 atoms): from 10 s (210 k-points, light settings) to 46 s (210 k-points, spin-polarised, light settings) on 4 vCPUs, summing to 3.2 min.", "Our DFT code, r²SCAN single point, 4 runs: from 8 s (12 atoms, 560 k-points) to 48 s (24 atoms, 112 k-points, spin-polarised, light settings) on 16 vCPUs, summing to 95 s.", "Our DFT code, r²SCAN relaxation, 3 runs (12 atoms): from 14 s to 28 s (both of those: 210 k-points, spin-polarised, 5 steps) on 16 vCPUs, summing to 65 s.", "Our DFT code, r²SCAN single point with band energies (12 atoms, 280 k-points, bands at 250 k-points): 14 s on 16 vCPUs (AMD EPYC).", "Our DFT code, r²SCAN single point with density of states (12 atoms, 108 k-points, 864-point k-mesh for the density of states): 8 s on 16 vCPUs (AMD EPYC).", "Our DFT code, r²SCAN+SOC single point with density of states (12 atoms, 108 k-points, 864-point k-mesh for the density of states): 25 s on 16 vCPUs (AMD EPYC).", "Together these used 69 vCPU-minutes."]}}